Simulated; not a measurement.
{"formula": "CsTl2WCl8", "space_group": "P2/m", "property": "effective masses", "method": {"name": "r²SCAN+U+rVV10 without spin–orbit coupling or phonons, as the bare bands' conductivity masses, averaged over each edge's carriers at 300 K", "program": "The DFT code and BoltzTraP2 26.3.1"}, "notes": ["A carrier's mass is the harmonic mean over directions.", "The distance to the next band is the least at one k-point, among the states within 0.1 eV of the edge.", "Spin–orbit coupling on its heavy atoms can change the masses markedly.", "The moments are held in their order, which a real crystal may have lost at 300 K. Another order, even of nearly the same energy, can halve or double a heavy mass.", "Values are capped at 50 mₑ. A heavier mass is only rough, and the interpolation's noise can make it far too light.", "These masses can depend strongly on the U, and with the same U two codes differed by a quarter in one of our tests. Real carriers in such a crystal may hop as small polarons, which are left out.", "The remaining notes are on the crystal's structure and ground state.", "The magnetic orders were compared without spin–orbit coupling, which is strong on W, and can change which is lowest.", "r²SCAN+U+rVV10 can choose the wrong magnetic order, or give one to a crystal that really has none.", "A U can give moments to a compound with one d electron that really has none, as it does the metal SrVO₃, and VO₂, whose ions really pair."], "caution": "Some of these results are doubtful; see the notes after them.", "values": {"electron_mass_mₑ": 3.2, "electron_masses_by_direction_mₑ": {"at 9° from a": 1.4, "at 9° from the normal to the ab plane": 4.4, "along b": "over 50"}, "electron_density_of_states_mass_mₑ": 3.8, "effective_density_of_conduction_states_at_300_K_per_cm3": 1.9e+20, "distance_to_the_next_conduction_band_of_its_spin_eV": 0.19, "hole_mass_mₑ": 1.1, "hole_masses_by_direction_mₑ": {"at 2° from [101]": 0.71, "along b": 0.85, "at 14° from [10−1]": 27}, "hole_density_of_states_mass_mₑ": 2.3, "effective_density_of_valence_states_at_300_K_per_cm3": 9e+19, "distance_to_the_next_valence_band_of_its_spin_eV": 0.14}, "structure": {"cell": {"a": 5.821, "b": 9.707, "c": 7.019, "beta": 111.43}, "sites": [["Cs", "1a", 0, 0, 0], ["Tl", "2l", 0.5, 0.229, 0.5], ["W", "1b", 0, 0.5, 0], ["Cl", "2m", 0.3653, 0, 0.7001], ["Cl", "2n", 0.4129, 0.5, 0.1988], ["Cl", "4o", 0.0619, 0.3258, 0.7861]], "relaxed_in": "r²SCAN+U+rVV10 (U = 3 eV on W)", "starting_structure": "a calculated one from the Alexandria database"}, "ground_state": {"method": "r²SCAN+U+rVV10", "program": "dft", "energy_above_hull_meV_per_atom": 108, "magnetic_order": "antiferromagnetic"}, "notes_on_the_results": {"notes": ["Electrons: 1.42 mₑ at 9° from a, 4.42 at 9° from the normal to the ab plane and 79 along b, with a harmonic mean of 3.18. Their density-of-states mass, with all bands and valleys, is 3.84 mₑ. At the edge's own wavevector, the next band of its spin lies 0.36 eV higher. Among the states within 0.1 eV of the edge, that vertical distance falls to about 0.19 eV.", "HSE06 puts a band edge in another valley, so the masses may differ from these.", "The magnetic cell is twice as large as the crystal's primitive cell. That folds the bands, so the next band can be the same one, brought from another wavevector.", "The remaining notes are on the crystal's structure and ground state.", "The gap in r²SCAN+U+rVV10 may be too narrow, but a U on Mo or W can also open a gap in a crystal that is really a metal."], "on_the_method": {"known_error": "We have no test on magnets or on bands as narrow as its electrons', whose masses depend strongly on the functional and the U, and whose real carriers often hop as small polarons."}}, "run_times": {"this_property": ["r²SCAN+U+rVV10 single point with band energies, 6 runs (24 atoms, 60 k-points, spin-polarised): from 36 s (bands at 26 k-points) to 3.1 min (bands at 320 k-points) on 16 vCPUs, summing to 13 min.", "BoltzTraP2, band interpolation and Boltzmann transport (24 atoms, 12 bands, 606 irreducible k-points): 11 s on 4 vCPUs (AMD EPYC).", "Together these used 3.4 vCPU-hours."]}}